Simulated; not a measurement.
{"material": "amorphous In₂O₃", "defect": "Se in place of O", "method": "These results are calculated by density functional theory, in the hybrid HSE06 unless a key names another functional. The film is modelled by 6 periodic cells, with no surface, which were chosen from 8 for a low energy and a wide gap. First the learned potential PET-MAD-S 1.6 quenched them from the melt at about 60 K/ps, with springs to keep hot anions from pairing. r²SCAN then aged each by keeping whichever of over 100 local disturbances lowered it, and r²SCAN+rVV10 relaxed it to zero stress. Plain r²SCAN then relaxed its atoms once more. Each site is a random O atom of a cell. The film only relaxes about the defect, and isn't melted or annealed with it, so an impurity that was there during growth may be bonded otherwise. Our plane-wave PAW DFT code relaxed each charge at fixed volume and spin, first in r²SCAN (500 eV) from distorted starts and from the neighbouring charges' structures, and then in HSE06 (450 eV) from the best of those, at the k-point (¼, ¼, ¼), with Γ too for the band edges. Spin–orbit coupling and zero-point motion are left out. Charged cells have Kumagai and Oba's correction, and vertical levels that of Gake et al., both in our own code, with the film's dielectric constants from perturbation theory in r²SCAN, at Γ in one to three of its cells.", "known_error": "In our tests, mostly on vacancies, H and main-group guests in oxides and nitrides, a site's thermodynamic level in HSE06 moved by 0.05 eV in VASP at the same structures (root mean square), by 0.2 in a cell four times as large, and by 0.2 with 60% more starts, which moved a mean of six sites by 0.1. Most hardly moved, and a few by 1 eV or more. Those starts moved HSE06's vertical levels by 0.4 eV, and formation energies in both HSE06 and r²SCAN by 0.2, apart from two sites in Si₃N₄. Where we compared them, HSE06's gaps of such cells lay from about 1.5 eV under measured ones (SiO₂ and AlN) to about 1 over (Nb₂O₅), so whether a level near an edge is in a real film's gap isn't settled.", "check_against_measurements": "In HSE06, eleven vertical levels in amorphous oxides were 0.9 eV from measured absorption, photoemission and detrapping energies (root mean square), which misses our bar of 0.6, though an absorption also has the attraction that these leave out. The error in a change was 1.2 eV, against 2.1 for predicting none. HSE06's thermodynamic levels in two silicate glasses failed against redox potentials in melts: under 80% of pairs were in order, and changes were worse than predicting none. A melt compensates each charge and these cells don't, and the errors follow the defect's charge, by about 1 eV for each unit.", "definitions": "A level is the Fermi level at which two relaxed charges are equal in energy, whatever barrier lies between them. A vertical level keeps the atoms of its first charge, and has no attraction between electron and hole. Each method's edges are its own highest filled and lowest empty levels of the same cell with nothing added. They can be tail states, and they and the film's own traps can lie on the miscoordinated atoms that a fast quench leaves. U is the level at which a charge gains an electron less that at which it loses one. It is given only at sites where every carrier is on or beside the defect, so its mean needn't be the difference of the mean levels. A carrier counts as spread if under about half of it lies in a sphere of 15 atoms' volume. So small a cell can't hold a shallow, hydrogen-like state. A state with no unpaired electron is spin-restricted. Each method has its own state of each charge, which is the lowest that it found, except that one with a spread carrier has to be 0.7 eV lower to count, and one with a carrier trapped elsewhere 0.5 eV. Charges that weren't tried can be lower, as the film itself can trap further carriers. A bond is any contact within 0.45 Å of the covalent radii's sum that no third atom bridges at over 80°. Formation energies have the Fermi level at the method's own valence edge, and exchange atoms with trigonal Se and O₂ molecules. They leave out what the glass itself gained, where undoing the defect shows a gain. An atom's spin or share is that in its Voronoi cell.", "charges_tried": ["+2", "+1", "0", "−1"], "site": "3 of 6", "place_angstrom": [4.48, 7.74, 3.77], "bonds_of_the_O_that_was_there_in_r2scan": "In at 2.10, In at 2.13, In at 2.25, In at 2.33 Å", "the_host_cells_atoms_by_number_of_bonds_in_r2scan": {"In": {"5": 12, "6": 27, "7": 3}, "O": {"3": 9, "4": 54}}, "structure_before_relaxing_made_from_the_r2scan_host": {"lattice_angstrom": [[11.157, -0.24, 0.018], [-0.244, 11.034, -0.193], [0.017, -0.194, 11.084]], "positions_angstrom": {"In1": [0.47, 8.95, 3.51], "In2": [3.55, 8.64, 10.26], "In3": [1.09, 5.48, 7.4], "In4": [9.21, 4.5, 9.95], "In5": [7.95, 6.46, 6.85], "In6": [1.01, 10.67, 9.83], "In7": [0.74, 6.39, 1.38], "In8": [0.86, 4.03, 4.41], "In9": [8.56, 1.21, 9.35], "In10": [11.67, 1.39, 7.48], "In11": [6.11, 6.5, 10.21], "In12": [6.25, 3.25, 8.93], "In13": [3.61, 3.58, 2.26], "In14": [5.99, 6.28, 3.59], "In15": [4.14, 3.35, 5.49], "In16": [9.55, 10.64, 0.84], "In17": [5.46, 0.88, 3.47], "In18": [9.49, 3.65, 6.98], "In19": [9.84, 6.18, 4.03], "In20": [6.58, 3.97, 1.04], "In21": [2.51, 0.36, 5.22], "In22": [7.52, 0.49, 6.23], "In23": [6.46, 9.7, 0.56], "In24": [8.75, 7.3, 1.02], "In25": [5.17, 8.95, 5.55], "In26": [7.95, 8.87, 3.91], "In27": [1.12, 2.9, 10.88], "In28": [4.37, 0.89, 0.36], "In29": [7.74, 9.24, 8.67], "In30": [1.61, 0.7, 2.09], "In31": [5.0, 0.0, 8.32], "In32": [10.63, 7.41, 9.22], "In33": [3.22, 5.49, 10.63], "In34": [4.6, 6.03, 7.37], "In35": [2.7, 6.57, 4.72], "In36": [7.37, 3.56, 4.64], "In37": [2.17, 9.01, 7.15], "In38": [3.51, 8.71, 2.14], "In39": [9.76, 3.06, 2.04], "In40": [10.11, 0.87, 4.12], "In41": [3.2, 2.87, 8.47], "In42": [10.21, 9.56, 6.38], "O43": [10.48, 7.41, 2.28], "O44": [2.34, 7.29, 11.41], "O45": [11.59, 2.15, 3.17], "O46": [0.45, 10.48, 7.79], "O47": [2.77, 2.06, 6.6], "O48": [2.87, 4.49, 3.97], "O49": [7.67, 5.64, 0.16], "O50": [9.03, -0.25, 7.83], "O51": [0.63, 6.06, 5.23], "O52": [3.76, 10.48, 6.22], "O53": [8.0, 10.67, 10.46], "O54": [8.98, 1.17, 2.35], "O55": [1.64, 1.67, 9.26], "O56": [5.71, 4.85, 5.12], "O57": [0.26, 1.12, 0.41], "O58": [8.79, 10.46, 4.99], "O59": [6.82, 1.4, 8.03], "O60": [1.27, 7.44, 8.21], "O61": [9.19, 7.98, 7.71], "O62": [7.86, 4.43, 8.14], "O63": [9.8, 8.12, 4.79], "O64": [3.57, 1.82, 3.9], "O65": [5.04, 8.04, 0.63], "O66": [2.92, 9.96, 8.8], "O67": [5.2, 10.19, 10.09], "O68": [8.83, 2.22, 5.49], "O69": [5.4, 2.26, 1.7], "O70": [1.91, 7.46, 2.98], "O71": [3.68, 7.68, 6.34], "O72": [5.12, 5.07, 2.12], "O73": [2.73, 2.16, 1.0], "O74": [2.94, 5.16, 6.44], "O75": [2.05, 4.72, 1.01], "O76": [7.92, 3.87, 2.69], "O77": [4.59, 1.72, 9.54], "O78": [6.85, 7.59, 5.31], "O79": [4.83, 3.87, 7.57], "O80": [2.47, 10.46, 0.33], "O81": [7.9, 6.83, 2.96], "O82": [4.1, 6.83, 9.28], "O83": [-0.35, 10.62, 2.59], "O84": [10.3, 5.34, 8.24], "O85": [6.23, 9.78, 7.26], "O86": [6.24, 10.34, 4.36], "O87": [10.07, 2.36, 8.57], "O88": [10.81, 4.73, 2.88], "O89": [7.68, 2.82, 10.48], "O90": [2.0, 4.4, 9.26], "O91": [10.4, 3.61, 0.18], "O92": [8.73, 5.08, 5.48], "O93": [10.6, 9.11, 10.46], "O94": [0.36, 3.59, 6.43], "O95": [6.38, 6.82, 8.09], "O96": [7.57, 8.02, 10.38], "O97": [6.04, 2.02, 5.14], "O98": [8.12, 9.28, 1.8], "O99": [5.14, -0.52, 1.96], "O100": [1.11, 9.32, 5.44], "O101": [5.18, 4.52, 10.42], "O102": [0.42, 0.77, 5.58], "O103": [10.32, 6.18, 10.9], "O104": [2.32, 10.29, 3.16], "Se105": [4.48, 7.74, 3.77]}}, "gap_in_hse06_ev": 2.2, "gap_in_r2scan_ev": 1.2, "levels": [{"charges": "+2/+1", "above_valence_edge_in_hse06_ev": 2.4, "below_conduction_edge_in_hse06_ev": -0.2, "above_valence_edge_in_r2scan_ev": 1.47, "notes_on_hse06": ["Here it lies above the conduction edge, so charge +1 is at best metastable."]}, {"charges": "+1/0", "above_valence_edge_in_hse06_ev": 1.23, "below_conduction_edge_in_hse06_ev": 0.97, "above_valence_edge_in_r2scan_ev": 0.55}, {"charges": "0/−1", "above_valence_edge_in_hse06_ev": null, "below_conduction_edge_in_hse06_ev": null, "notes_on_hse06": ["Here there is no value, as a carrier is spread over the cell at charge −1."]}, {"charges": "+2/0", "above_valence_edge_in_hse06_ev": 1.82, "below_conduction_edge_in_hse06_ev": 0.38, "above_valence_edge_in_r2scan_ev": 1.01}], "vertical_levels": [{"from_charge": "+1", "to_charge": "+2", "above_valence_edge_in_hse06_ev": 0.23, "below_conduction_edge_in_hse06_ev": 1.97}, {"from_charge": "+1", "to_charge": "0", "above_valence_edge_in_hse06_ev": 2.7, "below_conduction_edge_in_hse06_ev": -0.5, "notes_on_hse06": ["Here it lies within the conduction band."]}, {"from_charge": "0", "to_charge": "+1", "above_valence_edge_in_hse06_ev": 0.3, "below_conduction_edge_in_hse06_ev": 1.89}], "u_by_charge_in_hse06_ev": {"+1": -1.17}, "states_in_hse06": [{"charge": "+2", "unpaired_electrons": 0, "carriers": "on or beside the defect", "lowest_of_the_charges_tried_at_fermi_levels": "below 1.82 eV", "formation_energy_in_r2scan_ev": 1.51, "correction_included_in_hse06_ev": 0.67, "bonds_of_the_added_Se": "O at 1.84, In at 2.54, In at 2.62 Å", "new_bonds_between_anions": ["O86–Se105 at 1.84 Å"], "unpaired_electrons_tried_in_either_method": [0, 2], "starts": {"HSE06": 1, "r²SCAN": 12}, "largest_force_ev_per_angstrom": 0.02, "relaxed_positions_of_atoms_that_moved_over_0.15_angstrom": {"In2": [3.66, 8.62, 10.08], "In9": [8.57, 1.31, 9.47], "In14": [6.35, 5.9, 3.67], "In15": [3.96, 3.37, 5.48], "In22": [7.7, 0.54, 6.43], "In25": [5.39, 8.8, 5.96], "In26": [8.0, 8.72, 3.87], "In29": [8.02, 9.34, 8.76], "In30": [1.47, 0.85, 2.11], "In36": [7.44, 3.27, 4.67], "In38": [3.05, 9.01, 1.81], "O50": [9.22, -0.13, 7.87], "O52": [3.94, 10.43, 6.28], "O56": [5.76, 4.47, 5.05], "O58": [8.56, 10.39, 4.94], "O64": [3.66, 1.82, 4.03], "O65": [5.11, 8.03, 0.26], "O68": [8.96, 2.19, 5.6], "O71": [3.73, 7.59, 6.21], "O78": [6.92, 7.42, 5.35], "O81": [8.1, 6.75, 3.0], "O82": [3.94, 6.79, 9.12], "O85": [6.46, 9.86, 7.35], "O86": [5.84, 9.52, 3.99], "O97": [6.4, 1.48, 4.99], "O99": [5.17, -0.39, 1.81], "O100": [1.35, 9.3, 5.36], "O102": [0.31, 0.6, 5.61], "O104": [2.21, 10.47, 3.11], "Se105": [5.02, 8.1, 3.14]}}, {"charge": "+1", "unpaired_electrons": 1, "carriers": "on or beside the defect", "formation_energy_in_r2scan_ev": 2.98, "correction_included_in_hse06_ev": 0.23, "bonds_of_the_added_Se": "In at 2.52, In at 2.55, In at 2.69, In at 2.88 Å", "atoms_with_most_spin": [{"atom": "Se105", "spin": 0.44}, {"atom": "O86", "spin": 0.4, "from_the_added_atom_angstrom": 2.5, "bonds": "In at 2.13, In at 2.20, In at 2.25 Å"}], "unpaired_electrons_tried_in_either_method": [1], "starts": {"HSE06": 1, "r²SCAN": 12}, "largest_force_ev_per_angstrom": 0.025, "relaxed_positions_of_atoms_that_moved_over_0.15_angstrom": {"In2": [3.66, 8.59, 10.09], "In14": [6.29, 5.91, 3.56], "In22": [7.66, 0.53, 6.37], "In25": [5.3, 8.89, 5.82], "In29": [7.9, 9.3, 8.72], "In30": [1.47, 0.82, 2.09], "In36": [7.45, 3.33, 4.66], "In38": [3.07, 9.01, 1.82], "O56": [5.77, 4.54, 5.03], "O64": [3.7, 1.84, 4.0], "O65": [5.11, 8.0, 0.32], "O68": [8.97, 2.21, 5.58], "O81": [8.05, 6.78, 2.99], "O82": [3.98, 6.75, 9.19], "O85": [6.37, 9.85, 7.32], "O86": [6.07, 9.93, 4.12], "O97": [6.34, 1.62, 5.06], "O104": [2.21, 10.46, 3.13], "Se105": [4.75, 7.94, 3.36]}}, {"charge": "0", "unpaired_electrons": 0, "lowest_of_the_charges_tried_at_fermi_levels": "above 1.82 eV", "formation_energy_in_r2scan_ev": 3.53, "bonds_of_the_added_Se": "In at 2.49, In at 2.50, In at 2.60, In at 2.69 Å", "unpaired_electrons_tried_in_either_method": [0], "starts": {"HSE06": 1, "r²SCAN": 8}, "largest_force_ev_per_angstrom": 0.013, "relaxed_positions_of_atoms_that_moved_over_0.15_angstrom": {"In2": [3.63, 8.58, 10.1], "In14": [6.21, 5.94, 3.41], "In25": [5.27, 8.97, 5.73], "In30": [1.48, 0.79, 2.09], "In38": [3.07, 8.95, 1.85], "O65": [5.09, 7.99, 0.35], "O72": [5.08, 4.97, 1.98], "O78": [6.96, 7.66, 5.42], "O82": [4.01, 6.74, 9.2], "O104": [2.17, 10.41, 3.14], "Se105": [4.65, 7.88, 3.46]}}, {"charge": "−1", "unpaired_electrons": 1, "carriers": "some spread over the cell", "bonds_of_the_added_Se": "In at 2.49, In at 2.51, In at 2.60, In at 2.70 Å", "atoms_with_most_spin": [{"atom": "In36", "spin": 0.01, "from_the_added_atom_angstrom": 5.3, "bonds": "O at 2.06, O at 2.08, O at 2.10, O at 2.14, O at 2.22 Å"}], "unpaired_electrons_tried_in_either_method": [1], "starts": {"HSE06": 3, "r²SCAN": 10}, "largest_force_ev_per_angstrom": 0.015, "relaxed_positions_of_atoms_that_moved_over_0.15_angstrom": {"In2": [3.63, 8.57, 10.09], "In14": [6.22, 5.92, 3.4], "In25": [5.27, 8.97, 5.72], "In30": [1.48, 0.8, 2.09], "In38": [3.08, 8.95, 1.84], "O65": [5.09, 7.99, 0.35], "O72": [5.07, 4.96, 1.97], "O78": [6.97, 7.67, 5.43], "O82": [4.01, 6.73, 9.19], "O104": [2.17, 10.41, 3.13], "Se105": [4.66, 7.87, 3.46]}}]}